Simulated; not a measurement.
{"formula": "In2GaNpCl6", "space_group": "R3", "property": "relaxed structure and formation energy", "method": {"name": "r²SCAN+rVV10", "program": "dft", "known_error": "On compounds of Pa to Cm in our tests, with or without rVV10, it missed over 50 measured formation enthalpies by 0.07 to 0.08 eV per atom and 147 volumes by 2.2% on average."}, "notes": ["A learned potential took the relaxation's first steps, and DFT finished it. No distortion of lower symmetry was looked for, except any that an order of spins or orbitals brings, so the crystal may be unstable against one.", "The values with spin–orbit coupling rest on a further run, with no atom moved and the spins started along c. All the others leave it out. With Pa to Cm we haven't tested the coupling's effect on the formation energy against measurement, and it can differ much between functionals and between programs.", "The hull is built from a list of measured and predicted phases of these elements, in the same method. Most of those were relaxed by a learned potential and then loosely by DFT, which in a few left the potential's cell as it was.", "In our tests the cohesive energies of Th to Cm missed by up to 1 eV per atom.", "A label such as In1 counts that element's sites, in the structure's order.", "Our list of phases has no other structure of this formula, so none was compared.", "A partly filled 5f shell has several states in r²SCAN, and a calculation can end in one that is up to 0.1 eV per atom above the lowest, with another gap and another ranking of the magnetic orders.", "The moments on neptunium are the spins alone, without the orbital moment, which opposes the spin and is usually as large or larger. The real moments on neptunium, and their order, may be quite different, or they may vanish.", "Neptunium has no stable isotope, so this crystal is radioactive.", "r²SCAN+rVV10 can choose the wrong magnetic order, or give one to a crystal that really has none."], "caution": "Some of these results are doubtful; see the notes after them.", "structure": {"cell": {"a": 7.898, "c": 16.393}, "sites": [["In", "3a", 0, 0, 0], ["In", "3a", 0, 0, 0.4813], ["Ga", "3a", 0, 0, 0.2524], ["Np", "3a", 0, 0, 0.7299], ["Cl", "9b", -0.0142, 0.405, 0.4674], ["Cl", "9b", 0.0853, 0.6818, 0.2827]], "relaxed_in": "r²SCAN+rVV10", "before_relaxation": {"source": "a calculated one from the Alexandria database", "space_group": "R3", "cell": {"a": 7.757, "c": 19.728}, "sites": [["In", "3a", 0, 0, 0], ["In", "3a", 0, 0, 0.4962], ["Ga", "3a", 0, 0, 0.2112], ["Np", "3a", 0, 0, 0.7048], ["Cl", "9b", 0.0044, 0.4112, 0.4439], ["Cl", "9b", 0.0831, 0.7073, 0.2814]]}}, "values": {"formation_energy_eV_per_atom": -1.492, "energy_above_hull_meV_per_atom": 124, "cohesive_energy_eV_per_atom": 3.6, "band_gap_eV": 1.83, "gap_is_direct": false, "least_direct_gap_eV": 1.89, "density_g_per_cm3": 4.21, "volume_Å3_per_atom": 29.52, "magnetic_order": "ferromagnetic", "kind_of_order_is_decided_in_this_method": false, "net_moment_μB_per_formula_unit": 4.0, "formation_energy_with_spin_orbit_eV_per_atom": -1.466, "band_gap_with_spin_orbit_eV": 1.73, "dimensions_of_bonding": 3, "is_polar": true, "nearest_neighbours_Å": {"Np–Cl": 2.74, "Ga–Cl": 2.95, "In–Cl": 2.99}, "neighbours": {"In1": "6 Cl (3 at 3.17 and 3 at 3.18 Å)", "In2": "6 Cl (3 at 2.99 and 3 at 3.26 Å)", "Ga": "6 Cl (3 at 2.95 and 3 at 3.00 Å)", "Np": "6 Cl (3 at 2.74 and 3 at 2.75 Å) [NpCl₆ octahedron, angles 79 to 103°]", "Cl1": "1 Np at 2.74 Å, 1 Ga at 3.00 Å and 2 In at 3.17 and 3.26 Å", "Cl2": "1 Np at 2.75 Å, 1 Ga at 2.95 Å and 2 In at 2.99 and 3.18 Å"}, "shortest_distances_of_other_pairs_Å": {"In–Ga": 3.75}, "lowest_mixture_of_other_formulas": [{"formula": "In7Cl9", "space_group": "Pa-3", "share_of_atoms": 0.421, "formation_energy_eV_per_atom": -1.137, "structure_is_from": "the Materials Project"}, {"formula": "NpCl3", "space_group": "P6_3/m", "share_of_atoms": 0.4, "formation_energy_eV_per_atom": -2.533, "structure_is_from": "the Materials Project"}, {"formula": "InGaCl4", "space_group": "P2/c", "share_of_atoms": 0.095, "formation_energy_eV_per_atom": -1.314, "structure_is_by_analogy": true}, {"formula": "Ga", "share_of_atoms": 0.084}], "energy_above_that_mixture_meV_per_atom": 124}, "notes_on_the_results": {"notes": ["The crystal's relaxation moved far from the starting structure.", "Through its 6 Cl, In1 shares a face with 1 Ga, edges with 3 Np, and corners with 6 In (In–Cl–In 107 to 125°) and 3 Ga. Through its 6 Cl, In2 shares a face with 1 Np, edges with 3 Ga, and corners with 6 In (In–Cl–In 107 to 125°) and 3 Np. Through its 6 Cl, Ga shares a face with 1 In, edges with 3 In, and corners with 3 In and 6 Np. Through its 6 Cl, Np shares a face with 1 In, edges with 3 In, and corners with 3 In and 6 Ga.", "The formation energy is relative to fcc In, α-Ga, α-Np and Cl₂ molecules.", "The magnetic order is undecided, since the lowest states are too close to rank with confidence. The spins lie 7.1 Å or more apart and hardly couple, so they would be paramagnetic at all but the lowest temperatures.", "The band gap is indirect, from the zone-boundary point k = (0, 0, 1.5) to the zone-boundary point k = (0.5, 0, 0.5). Both edges of the gap belong to the majority spin. The least direct gap within one spin lies at the zone-boundary point k = (0, 0.5, 1). r²SCAN puts the filled 5f levels of neptunium too high and the empty ones too low, so the real gap may be much wider than r²SCAN's, as it was by 1.5 to 2 eV in our tests of three dioxides. Here k is in the reciprocal axes of the conventional cell."]}, "run_times": {"relaxation_and_ground_state": ["The learned potential PET-OMat, first guess at the structure, which DFT may not use (10 atoms): 19 s on 4 vCPUs (AMD EPYC).", "r²SCAN+rVV10 single point, 5 runs (spin-polarised): from 60 s (20 atoms, 16 k-points, light settings) to 3.0 min (10 atoms, 3×3×3 k-mesh) on 4 vCPUs (Intel Xeon), summing to 7.8 min.", "r²SCAN+rVV10 single point, 5 runs (20 atoms, spin-polarised, light settings): from 22 s (32 k-points) to 2.7 min (16 k-points) on 16 vCPUs (Intel Xeon), summing to 7.8 min.", "r²SCAN+rVV10 relaxation, 5 runs (spin-polarised): from 63 s (10 atoms, 50 k-points, 2 steps) to 8.2 min (20 atoms, 108 k-points, 2 steps) on 16 vCPUs (Intel Xeon), summing to 21 min.", "r²SCAN+rVV10 single point with band energies, 2 runs (10 atoms, 6×6×6 k-mesh, spin-polarised): 76 s (bands at 47 k-points) and 2.4 min (bands at 49 k-points) on 16 vCPUs (Intel Xeon).", "r²SCAN+rVV10 single point with band energies (10 atoms, 3×3×3 k-mesh, bands at 13 k-points, spin-polarised): 90 s on 4 vCPUs (Intel Xeon).", "r²SCAN+rVV10+SOC single point with band energies (10 atoms, 3×3×3 k-mesh, bands at 13 k-points): 97 s on 16 vCPUs (Intel Xeon).", "Together these used 9.6 vCPU-hours."]}}